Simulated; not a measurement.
{"formula": "KAsF6", "space_group": "R-3", "property": "dielectric response", "method": {"name": "r²SCAN perturbation theory, at 0 K", "program": "dft", "known_error": "In our tests against measurements, in r²SCAN, electronic permittivities of main-group and closed-shell compounds were typically 4% too high (65 crystals), and static ones under 20 were 4% off (85, mostly measured at room temperature)."}, "notes": ["The indices and the reflectance, at normal incidence, hold well below the gap and above the vibrations, and the polarisability is by Clausius and Mossotti's relation. A single permittivity is a mean over directions, and the single index and the reflectance follow from the mean electronic permittivity. The principal indices are listed lowest first, and the birefringence is their spread.", "Tensors have x along a and y in the plane of a and b, and a Born tensor is that of the atom at its site's listed position, with a row for each direction of the field.", "The listed frequencies are harmonic, at Γ and transverse, with each degenerate set given once. Stability away from Γ wasn't calculated.", "The remaining notes are on the crystal's structure and ground state.", "The gap of a halide in r²SCAN is typically 25 to 35% too narrow, by our tests."], "structure": {"cell": {"a": 7.303, "c": 7.17}, "sites": [["K", "3a", 0, 0, 0], ["As", "3b", 0, 0, 0.5], ["F", "18f", 0.0682, 0.2181, 0.6421]], "relaxed_in": "r²SCAN", "starting_structure": "a measured one from the Crystallography Open Database"}, "values": {"static_permittivity": 5.17, "electronic_permittivity": 1.97, "ionic_permittivity": 3.21, "refractive_index": 1.4, "principal_refractive_indices": [1.398, 1.398, 1.41], "birefringence": 0.012, "reflectance_below_the_gap": 0.028, "electronic_polarisability_Å3_per_formula_unit": 6.42, "static_permittivity_tensor": [[5.38, 0, 0], [0, 5.38, 0], [0, 0, 4.75]], "electronic_permittivity_tensor": [[1.96, 0, 0], [0, 1.96, 0], [0, 0, 1.99]], "born_charges_e": [{"site": "K", "mean": 1.24, "tensor": [[1.22, -0.02, 0], [0.02, 1.22, 0], [0, 0, 1.26]]}, {"site": "As", "mean": 3.86, "tensor": [[3.82, 0.04, 0], [-0.04, 3.82, 0], [0, 0, 3.96]]}, {"site": "F", "mean": -0.85, "tensor": [[-0.62, 0.08, 0.06], [0.08, -1.06, -0.28], [0.05, -0.28, -0.87]]}], "infrared_active_frequencies_cm-1": [92, 123, 246, 250, 370, 390, 674, 678], "permittivity_that_each_adds": [1.82, 0.69, 0.0, 0.0, 0.25, 0.13, 0.21, 0.1], "other_optical_frequencies_cm-1": [66, 92, 361, 366, 564, 671], "highest_polar_longitudinal_frequency_cm-1": 734}, "measured": ["The measured highest infrared-active phonon that isn't an LO mode is 703 cm⁻¹, by infrared absorption, on a powder in a KBr pellet (Lawless, NASA CR-72640, 1970).", "A measured frequency includes anharmonicity, which a harmonic one leaves out, and a mode that the measurement doesn't see can lie higher."], "ground_state": {"method": "r²SCAN", "program": "dft", "energy_above_hull_meV_per_atom": 0, "magnetic_order": "none"}, "notes_on_the_results": {"notes": ["Of the 3.21 that the ions add to the mean permittivity, 1.82 comes from the vibration at 92 cm⁻¹ (kinetic energy 83% K and 12% F) and 0.69 from that at 123 cm⁻¹ (82% K and 14% F). The polar vibrations' mean frequency, weighted by what each adds and taken over inverse squares, is 110 cm⁻¹.", "The lowest optical vibration's kinetic energy is 100% F, and the highest one's 71% F and 29% As.", "The structure's symmetry forbids piezoelectricity."]}, "run_times": {"this_property": ["r²SCAN DFPT Γ-point phonons, permittivity and Born charges with their ground state (8 atoms, 100 k-points, further k-points of its own for the field's response): 12 s on 16 vCPUs (Intel Xeon)."]}}